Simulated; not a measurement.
{"formula": "CsCuZrS3", "space_group": "Cmcm", "property": "relaxed structure and ground state", "method": {"name": "vdW-DF3-opt2", "program": "VASP 6.6.1", "in_general": "The crystal is relaxed with density functional theory in VASP, a plane-wave PAW code, using vdW-DF3-opt2, a nonlocal van der Waals functional, with spin. DFT starts from a learned potential's guess (PET-MAD or PET-OMat) where that lies near the starting structure, and from the starting structure too where the guess goes far. A few collinear magnetic orders are tried wherever a moment survives, and the relaxation keeps the starting symmetry unless such an order lowers it. All this is at 0 K, for perfectly ordered crystals, without zero-point energy, spin–orbit coupling or a Hubbard U. VASP gives the energies, forces and stresses, and our own optimiser moves the atoms and the cell, with the stress corrected for the finite cutoff."}, "structure": {"cell": {"a": 3.76, "b": 15.238, "c": 9.789}, "sites": [["Cs", "4c", 0, 0.2575, 0.25], ["Cu", "4c", 0, 0.5347, 0.25], ["Zr", "4a", 0, 0, 0], ["S", "4c", 0, 0.9439, 0.25], ["S", "8f", 0, 0.387, 0.5503]], "relaxed_in": "vdW-DF3-opt2", "starting_structure": "a calculated one from the Alexandria database", "before_relaxation": {"space_group": "Cmcm", "cell": {"a": 3.808, "b": 15.649, "c": 9.885}, "sites": [["Cs", "4c", 0, 0.2571, 0.25], ["Cu", "4c", 0, 0.532, 0.25], ["Zr", "4a", 0, 0, 0], ["S", "4c", 0, 0.9441, 0.25], ["S", "8f", 0, 0.3905, 0.5526]]}}, "values": {"volume_Å3_per_atom": 23.37, "density_g_per_cm3": 4.55, "formation_energy_eV_per_atom": -1.392, "band_gap_eV": 0.63, "least_direct_gap_eV": 0.63, "magnetic_order": "none"}, "notes_on_the_results": {"notes": ["Relaxed CsCuZrS₃: space group Cmcm, 12 atoms in the primitive cell, 23.37 Å³ per atom, 4.55 g/cm³", "Neighbours: Cs has 8 S (2 at 3.41, 4 at 3.49 and 2 at 3.54 Å). Cu has 4 S (2 at 2.29 and 2 at 2.33 Å) and 4 Zr at 3.13 Å [CuS₄ tetrahedron, angles 107 to 117°]. Zr has 6 S (2 at 2.59 and 4 at 2.60 Å) and 4 Cu at 3.13 Å [ZrS₆ octahedron]. S1 has 2 Cu at 2.33 Å (107° apart), 2 Zr at 2.59 Å and 2 Cs at 3.41 Å. S2 has 1 Cu at 2.29 Å, 2 Zr at 2.60 Å and 3 Cs (2 at 3.49 and 1 at 3.54 Å). The shortest Cs–Cs distance is 3.76 Å, Cu–Cu 3.76 Å, Zr–Zr 3.76 Å and Cs–Cu 3.88 Å.", "Formation energy: −1.392 eV per atom, from bcc Cs (space group Im-3m), fcc Cu (space group Fm-3m), hcp Zr (space group P6_3/mmc) and orthorhombic S₈ (space group Fddd).", "Magnetism: no moments survive from a start with parallel spins.", "Band gap (vdW-DF3-opt2): 0.63 eV, direct, at Γ."]}, "run_times": {"this_calculation": ["The learned potential PET-MAD, first guess at the structure, which DFT may not use (12 atoms): 10 s on 4 vCPUs (Intel Xeon).", "VASP, vdW-DF3-opt2 single point, 2 runs (12 atoms): 71 s (20 k-points, spin-polarised, light settings) and 80 s (80 k-points) on 16 vCPUs.", "The learned potential PET-OMat, finite-difference Hessian to precondition DFT's relaxation (12 atoms): 8 s on 4 vCPUs (AMD EPYC).", "VASP, vdW-DF3-opt2 relaxation (12 atoms, 48 k-points, 4 steps): 3.9 min on 16 vCPUs (Intel Xeon).", "VASP, vdW-DF3-opt2 single point with band energies (12 atoms, 80 k-points, bands at 122 k-points): 3.1 min on 16 vCPUs (Intel Xeon).", "Together these used 2.5 vCPU-hours."]}}